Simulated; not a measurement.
{"formula": "Ge", "space_group": "Fd-3m", "property": "a dopant's or impurity's charge states, levels and formation energy", "of": {"defect": "B on Ge's site"}, "series": ["Guests on Ge's site in Ge (Fd-3m)", "B on Ge's site in different crystals"], "results": {"r²SCAN": {"method": {"name": "r²SCAN supercell at one k-point, searched from several starting structures in PBEsol, corrected for its size, and set against HSE06's band edges, with the energies of the states that are stable or nearly so from a larger supercell of 128 atoms at four k-points", "program": "VASP 6.6.1 for the supercells and the alignment of the band edges, and our DFT code for the host's permittivities, gap in HSE06 and competing phases, with our own scripts for the search, the relaxations and the size correction", "known_error": "As it's run here, 23 levels of single acceptors were 0.20 eV from measured ones on average, or 48% of their mean depth, and mostly too deep. It gave no value for 1 more, which may be the harder ones. For impurities of all sorts it missed our pass mark in Ge, since it lacked over a fifth of the levels and it often mistook the change from one guest to another: 29 levels were 24% of the gap off on average, and mostly too high. The tests of the method as it's run here weren't blind: the calculation, and our rules for which values count, were refined after results on those cases had been seen, though nothing was fitted to them. With earlier builds and no larger supercell, a blind test missed our pass mark on 15 acceptors, whose depths were 0.20 eV from measured ones on average (75% of the mean depth), and mostly too large. Formation energies were checked only for 8 interstitial 3d metals in Si, and were 0.43 eV (16%) from measured ones on average, and mostly too low.", "formation_energies": "They are VASP's, all lowered by 0.02 eV, which is our DFT code's difference from it on single points at a charge of −1, each with its own elements. That is because VASP's PAW files here are lighter."}, "values": {"host_band_gap_in_HSE06_eV": 0.76, "stable_charges": [0, -1], "transition_levels": [{"charges": "0/-1", "rests_on": "a hydrogen-like model with r²SCAN's band mass", "above_valence_band_eV": 0.01, "below_conduction_band_eV": 0.75, "kind": "shallow acceptor"}], "formation_energy_with_fermi_level_at_valence_band_top_eV": {"0": 1.08, "-1": 1.09}, "formation_energy_with_fermi_level_in_mid_gap_eV": 0.71, "growth_for_these_energies": {"favours_the_defect": "most", "chemical_potentials_from_elements_at_0_K_eV": {"B": -0.02, "Ge": 0.0}, "in_equilibrium_with": ["solid GeB₃ (structure by analogy)"]}}, "bader_charges": {"method": "Bader's partition of r²SCAN's density in our DFT code, on VASP's structures and spins, in units of e. They are usually much smaller than formal charges.", "by_the_cell's_charge": {"−1": {"guest": -0.32, "atom_that_it_replaces": 0.0, "nearest_neighbours": [{"element": "Ge", "count": 4, "mean_charge": 0.11, "in_the_perfect_crystal": 0.0}]}}}, "second_code": {"method": "Our DFT code repeated the stable states in r²SCAN as single points on VASP's structures and spins, with its own PAW files and its own energies of the elements. It then searched each for a lower electronic state, with the spin free and the atoms held. The structures, the band edges, any change in a larger supercell and any hydrogen-like estimate are taken from the first calculation, so those aren't checked.", "formation_energy_from_the_elements_in_mid_gap": {"VASP_eV": 0.71, "dft_eV": 0.69, "difference_as_percent": -2.4}, "search_by_charge": {"−1": "It found no state more than 0.05 eV lower."}}}, "HSE06": {"method": {"name": "HSE06 supercell at one k-point, with the atoms relaxed from where r²SCAN left them after a search in PBEsol, and corrected for its size, with r²SCAN's changes of energy in a larger supercell of 128 atoms at four k-points", "program": "Our DFT code, after the semilocal runs in VASP 6.6.1, with our own scripts for the search, the relaxations and the size correction", "known_error": "As it's run here, 22 levels of single acceptors were 0.12 eV from measured ones on average, or 29% of their mean depth. It gave no value for 2 more, which may be the harder ones. For impurities of all sorts it missed our pass mark in Ge, since it lacked over a fifth of the levels and it often mistook the change from one guest to another: 30 levels were 24% of the gap off on average, and mostly too high. The tests of the method as it's run here weren't blind: the calculation, and our rules for which values count, were refined after results on those cases had been seen, though nothing was fitted to them."}, "values": {"host_band_gap_eV": 0.76, "stable_charges": [0, -1], "transition_levels": [{"charges": "0/-1", "rests_on": "a hydrogen-like model with r²SCAN's band mass", "above_valence_band_eV": 0.01, "below_conduction_band_eV": 0.75, "kind": "shallow acceptor"}]}}, "DD-RSH-CAM": {"method": {"name": "DD-RSH-CAM supercell at one k-point, with the atoms relaxed from where r²SCAN left them after a search in PBEsol, and corrected for its size, with r²SCAN's changes of energy in a larger supercell of 128 atoms at four k-points", "program": "Our DFT code, after the semilocal runs in VASP 6.6.1, with our own scripts for the search, the relaxations and the size correction", "known_error": "As it's run here, 20 levels of single acceptors were 0.53 eV from measured ones on average, or 122% of their mean depth, and mostly too deep. We count that as a miss. It gave no value for 4 more, which may be the harder ones. For impurities of all sorts it missed our pass mark in Ge, since it lacked over a fifth of the levels and it often mistook the change from one guest to another: 30 levels were 23% of the gap off on average, and mostly too high. The tests of the method as it's run here weren't blind: the calculation, and our rules for which values count, were refined after results on those cases had been seen, though nothing was fitted to them."}, "values": {"host_band_gap_eV": 0.71, "stable_charges": [0, -1], "transition_levels": [{"charges": "0/-1", "rests_on": "a hydrogen-like model with r²SCAN's band mass", "above_valence_band_eV": 0.01, "below_conduction_band_eV": 0.7, "kind": "shallow acceptor"}]}}}, "agreement": "The functionals r²SCAN, HSE06 and DD-RSH-CAM agree that this defect can turn negative (an acceptor level), and that it is stable at a charge of 0 and −1. A level counts here however deep it is, and needn't dope the crystal. The one level that can be compared is (0/−1): r²SCAN, HSE06 and DD-RSH-CAM make it shallow by the same hydrogen-like model, and differ by under 1% of the gap. These results aren't independent: the hybrids start from r²SCAN's structures and spins, or from each other's, and try no other charge, and r²SCAN takes HSE06's band edges.", "formation_energy_from_the_elements_in_mid_gap": {"about": "The guest comes from its element at 0 K, and any atom that it replaces returns to its own, so no compound limits their chemical potentials. The Fermi level is in the middle of HSE06's gap, and each method has its own lowest charge there. The elements have r²SCAN's structures and magnetic orders in each method, but for weak moments and moves worth under 0.05 eV, and any change that r²SCAN found in a larger supercell is added in each. Unless it's noted otherwise, the r²SCAN and rev-vdW-DF2 values are VASP's, shifted by our DFT code's difference from it on single points in r²SCAN. The HSE06 value comes from the same code and supercells as its levels, with no dispersion forces. The rev-vdW-DF2 value comes from single points in VASP on r²SCAN's structures and spins, at each charge within 0.5 eV of the lowest in r²SCAN. HSE06's and rev-vdW-DF2's formation energies haven't been checked against measurements.", "r²SCAN": {"program": "VASP, shifted towards our DFT code", "charge": -1, "energy_eV": 0.69}, "HSE06": {"program": "our DFT code", "charge": -1, "energy_eV": 0.75, "by_charge_with_fermi_level_at_valence_band_top_eV": {"−1": 1.13}}, "rev-vdW-DF2": {"program": "VASP, shifted towards our DFT code", "charge": -1, "energy_eV": 0.36}, "agreement": {"on_the_sign": "they agree", "spread_eV": 0.39, "spread_as_percent_of_the_mean_size": 65}}, "explaining_quantities": {"about": "These are for the first supercell, and the charges that came out stable, except those whose energy is only an estimate. Each functional relaxes from the last one's structure, and stops once it's predicted to gain under 8 meV more (16 in r²SCAN, after its first step), so distances may be a few hundredths of an Å off its own minimum, or still the last one's. One k-point can split bonds that should be equal, by as much as 6% for a soft centre in a narrow gap, and so a splitting of that size doesn't show a real distortion. A guest's move off its site may be false too. Orbitals are Kohn–Sham ones at the supercell's one k-point, which misses the band edges, and count from that functional's own valence-band top with no correction for the cell's charge, so they aren't transition levels. The nearest atoms needn't all be bonded.", "host_band_edges_on_r²SCAN's_structure_with_the_mean_potentials_aligned": {"r²SCAN": {"valence_band_top_eV": 0.0, "conduction_band_bottom_eV": 0.39}, "HSE06": {"valence_band_top_eV": -0.14, "conduction_band_bottom_eV": 0.62}}, "host_static_permittivity_in_r²SCAN_principal_values": [17.6, 17.6, 17.6], "r²SCAN": {"moments_and_shares": "within VASP's atomic spheres", "nearest_atoms_of_the_replaced_atom_Å": {"Ge": [2.45, 2.45, 2.46, 2.46]}, "by_charge": {"-1": {"nearest_atoms_Å": {"Ge": [2.16, 2.16, 2.18, 2.18]}, "guest_off_its_site_Å": 0.04, "largest_move_of_a_host_atom_Å": 0.31, "the_cell's_moment_μB": 0, "highest_filled_orbital": {"eV": -0.16, "percent_on_the_guest": 2}, "lowest_empty_orbital": {"eV": 1.07, "percent_on_the_guest": 2}}}}, "HSE06": {"moments_and_shares": "Hirshfeld's and Voronoi's, in our DFT code", "nearest_atoms_of_the_replaced_atom_Å": {"Ge": [2.45, 2.45, 2.46, 2.46]}, "by_charge": {"-1": {"nearest_atoms_Å": {"Ge": [2.16, 2.16, 2.18, 2.18]}, "guest_off_its_site_Å": 0.04, "largest_move_of_a_host_atom_Å": 0.31, "the_cell's_moment_μB": 0, "highest_filled_orbital": {"eV": -0.25, "percent_on_the_guest": 2}, "lowest_empty_orbital": {"eV": 1.45, "percent_on_the_guest": 3}}}}, "DD-RSH-CAM": {"moments_and_shares": "Hirshfeld's and Voronoi's, in our DFT code", "nearest_atoms_of_the_replaced_atom_Å": {"Ge": [2.45, 2.45, 2.46, 2.46]}, "by_charge": {"-1": {"nearest_atoms_Å": {"Ge": [2.16, 2.16, 2.18, 2.18]}, "guest_off_its_site_Å": 0.04, "largest_move_of_a_host_atom_Å": 0.31, "the_cell's_moment_μB": 0, "highest_filled_orbital": {"eV": -0.21, "percent_on_the_guest": 2}, "lowest_empty_orbital": {"eV": 1.31, "percent_on_the_guest": 2}}}}}, "structure": {"host": {"relaxed_in": "r²SCAN", "relaxed_by": "our DFT code", "origin_choice": 2, "cell": {"a": 5.676}, "sites": [["Ge", "8a", 0.125, 0.125, 0.125]], "starting_structure": "a measured one from the Crystallography Open Database"}, "defect_in_r²SCAN": {"supercell_vectors_Å": [[8.515, -8.515, 0.0], [8.515, 0.0, 8.515], [0.0, -8.515, 8.515]], "the_16_nearest_atoms_from_the_guest_by_charge_Å": {"-1": [["Ge", -1.26, 1.27, 1.21], ["Ge", 1.27, -1.26, 1.21], ["Ge", -1.24, -1.24, -1.3], ["Ge", 1.24, 1.24, -1.3], ["Ge", -2.8, 0.03, 2.76], ["Ge", 0.03, -2.8, 2.76], ["Ge", 2.8, -0.02, 2.76], ["Ge", -0.02, 2.81, 2.76], ["Ge", -2.79, -2.79, -0.06], ["Ge", 2.8, 2.8, -0.06], ["Ge", 2.8, -2.79, -0.03], ["Ge", -2.79, 2.8, -0.03], ["Ge", -2.79, 0.0, -2.83], ["Ge", 0.0, -2.79, -2.83], ["Ge", 2.79, 0.01, -2.83], ["Ge", 0.01, 2.8, -2.83]]}}}, "notes": {"on all the methods": ["Charges from +1 to −1 were calculated, in a supercell of 54 atoms whose images lie 12.0 Å apart. There, at one mean-value k-point, away from Γ, VASP relaxed 13 defect structures with PBEsol, and then, with r²SCAN, the best at each charge that the defect held. A relaxation stops, often at its first step in the second functional, once it is predicted to gain under 4 meV more in the first or 8 meV in the second (16 after its first step), and that gain is counted. One that runs out of steps may have up to 50 meV left. The size correction (after Kumagai and Oba) uses a static permittivity of 17.6. Across a direct gap of only 0.35 eV that permittivity may be too large, and so the correction too small. Of the structures in PBEsol, 4 began from random distortions, at a charge of −1. Where PBEsol left other forms near the best there, the lowest few were relaxed in r²SCAN too. That stage found no clearly lower state that is counted.", "At a charge of −1, it has 4 Ge at 2.17 Å, where Ge had 4 Ge at 2.46 Å.", "Only the nearest neighbours are listed, so longer bonds may be left out.", "Every value leaves out spin–orbit coupling, which in r²SCAN narrows the host's gap by 0.09 eV (26%).", "The host was relaxed with its symmetry kept. On a coarser k-mesh that both codes took, VASP's gap with the supercell's PAW files differs from our DFT code's in HSE06 by −0.033 eV (−4.3%), and in DD-RSH-CAM by −0.028 eV (−4.0%).", "DD-RSH-CAM's share of exact exchange comes from the electronic permittivity in r²SCAN, and wasn't made self-consistent. Fitted to the screening in the random-phase approximation on r²SCAN's bands, its inverse range is 1.20 Å⁻¹.", "On r²SCAN's lattice Ge's conduction-band bottom lies at Γ in r²SCAN, and in HSE06 the valleys at Γ and L are level to within 0.01 eV. A shallow donor's estimate takes the mass at Γ, which is much lighter, so it is too shallow.", "The search can still miss a lower structure. In 91 settled defects of a random sample, twelve further random starting structures at each charge that they held lowered the least energy at some Fermi level by over 0.1 eV in 11, in r²SCAN's first supercell. The median of those falls was 0.4 eV (17% of the gap), and the largest 1.9 eV. Counting unstable charges too, 27 of 424 states fell by over 0.1 eV. This record's values include no such further random structures.", "To scale any error here, 0.1 eV is 13% of this crystal's gap in HSE06. The tests and other runs of ours that the methods' notes cite mostly used earlier builds of the programs."], "on r²SCAN": ["Aligned by the mean electrostatic potential, HSE06's valence-band top lies 0.14 eV below r²SCAN's, and its conduction-band bottom 0.23 eV above r²SCAN's, whose gap is 0.39 eV with the supercell's settings. Unless it is said below, a deep level stays put while those edges move, so its depth changes by that edge's shift.", "With r²SCAN, VASP also relaxed the states that are stable or nearly so in a larger supercell, of 128 atoms whose images lie 16.1 Å apart, and corrected them likewise. That changed their energies by −0.07 eV at −1. In that cell they and the perfect crystal were last relaxed with four k-points in place of one, which by itself changed their energies by up to 0.01 eV. The results include those changes, while the structures are the first cell's. Any other charge takes the change of the nearest one that was repeated. Counting from the valence-band top, the first cell alone gave (0/−1) shallow, about 0.012 eV from the valence-band top by a hydrogen-like model.", "The level (0/−1) is shallow: no deeper state of its hole was found by a search that began in PBEsol, and a hydrogen-like model with a calculated band mass of 0.27 free-electron masses binds it by roughly 0.012 eV.", "The chemical potentials rest on energies at 0 K in r²SCAN, by our DFT code, of the elements, the host and any competing phases, each relaxed within its symmetry and searched for lower magnetic states in small cells. Those phases were picked from lists of known and predicted crystals by earlier calculations and learned potentials' estimates, so one may have been missed. Unmeasured cells that seem to be only the host with a little of the guest weren't counted.", "The potentials depend on a compound of which our lists have no measured structure. If it isn't really so stable, the defect would usually cost less."], "on HSE06": ["Our DFT code then relaxed the perfect cell and two of the defect's structures in HSE06, on the same lattice. The perfect cell's atoms hardly moved. The valence-band top is the perfect cell's highest level, moved by HSE06's step from its k-point to the true top, and the gap of 0.8 eV is HSE06's by our DFT code.", "At each structure's end our DFT code searched for a lower electronic state, with the net spin free. The atoms were held in that search, so it can miss a state that is lower only once they have moved. For the states that count it found none more than 0.03 eV lower.", "With r²SCAN, VASP also relaxed the states that are stable or nearly so in a larger supercell, of 128 atoms whose images lie 16.1 Å apart, and corrected them likewise. That changed their energies by −0.07 eV at −1. In that cell they and the perfect crystal were last relaxed with four k-points in place of one, which by itself changed their energies by up to 0.01 eV. HSE06 wasn't run in that cell, and its energies at those charges are given the same changes. Any other charge takes the change of the nearest one that was repeated.", "As the Fermi level rises through the gap, the defect's charge goes from 0 to −1. (0/−1) is shallow: no deeper state of its hole was found, and a hydrogen-like model with a calculated band mass of 0.27 free-electron masses binds it by roughly 0.012 eV. No positive state was found to be stable in the gap.", "Counting from the valence-band top, the study from r²SCAN's energies, in the same gap, has (0/−1) shallow, about 0.012 eV from the valence-band top by a hydrogen-like model.", "In HSE06 some of the charge is in a band at a charge of 0, so that state is left out.", "The defect's own relaxation in HSE06 gained 0.00 eV at −1.", "These further numbers aren't settled. A state at a charge of 0 isn't counted, since some of the charge is in a band. If it is counted, then by HSE06's own states, at 0 and −1, (0/−1) lies 0.04 eV inside the valence band. The energy of so spread a hole depends on the cell. At its one k-point, the perfect crystal's highest filled level lies 0.30 eV below the valence-band top, and the hole gains up to 0.11 eV by exchange with itself.", "A shallow level's depth isn't the hybrid's own, since the model takes the mass and permittivity that the study in r²SCAN used."], "on DD-RSH-CAM": ["Our DFT code then relaxed the perfect cell and two of the defect's structures in DD-RSH-CAM, on the same lattice. The perfect cell's atoms hardly moved. The valence-band top is the perfect cell's highest level, moved by DD-RSH-CAM's step from its k-point to the true top, and the gap of 0.7 eV is DD-RSH-CAM's by our DFT code. DD-RSH-CAM's share of exact exchange falls from 100% at short range to 6% at long range, which is the inverse of the crystal's electronic permittivity, and is half way between at 0.4 Å.", "At each structure's end our DFT code searched for a lower electronic state, with the net spin free. The atoms were held in that search, so it can miss a state that is lower only once they have moved. For the states that count it found none more than 0.03 eV lower.", "With r²SCAN, VASP also relaxed the states that are stable or nearly so in a larger supercell, of 128 atoms whose images lie 16.1 Å apart, and corrected them likewise. That changed their energies by −0.07 eV at −1. In that cell they and the perfect crystal were last relaxed with four k-points in place of one, which by itself changed their energies by up to 0.01 eV. DD-RSH-CAM wasn't run in that cell, and its energies at those charges are given the same changes. Any other charge takes the change of the nearest one that was repeated.", "As the Fermi level rises through the gap, the defect's charge goes from 0 to −1. (0/−1) is shallow: no deeper state of its hole was found, and a hydrogen-like model with a calculated band mass of 0.27 free-electron masses binds it by roughly 0.012 eV. No positive state was found to be stable in the gap.", "Counting from the valence-band top, the study from r²SCAN's energies, in HSE06's gap of 0.8 eV, has (0/−1) shallow, about 0.012 eV from the valence-band top by a hydrogen-like model.", "In DD-RSH-CAM some of the charge is in a band at a charge of 0, so that state is left out.", "The defect's own relaxation in DD-RSH-CAM gained 0.01 eV at −1.", "These further numbers aren't settled. A state at a charge of 0 isn't counted, since some of the charge is in a band. If it is counted, then by DD-RSH-CAM's own states, at 0 and −1, (0/−1) lies 0.01 eV above the valence-band top. The energy of so spread a hole depends on the cell. At its one k-point, the perfect crystal's highest filled level lies 0.26 eV below the valence-band top, and the hole gains up to 0.10 eV by exchange with itself.", "A shallow level's depth isn't the hybrid's own, since the model takes the mass and permittivity that the study in r²SCAN used."]}, "run_times": ["HSE06 single point, with a search for lower states, in our DFT code (54 atoms): 290 s on 8 vCPUs (AMD EPYC).", "HSE06 relaxation, with a search for lower states, in our DFT code (54 atoms): 111 s on 8 vCPUs (Intel Xeon).", "HSE06 band edges of the host in our DFT code (2 atoms): 6 s on 16 vCPUs (AMD EPYC).", "HSE06 relaxation, with a search for lower states, in our DFT code, 2 runs (54 atoms): 13 to 21 s each on one H200.", "DD-RSH-CAM single point, with a search for lower states, in our DFT code (54 atoms): 279 s on 8 vCPUs (AMD EPYC).", "DD-RSH-CAM relaxation, with a search for lower states, in our DFT code (54 atoms): 130 s on 8 vCPUs (AMD EPYC).", "DD-RSH-CAM band edges of the host in our DFT code (2 atoms): 5 s on 16 vCPUs (AMD EPYC).", "DD-RSH-CAM relaxation, with a search for lower states, in our DFT code (54 atoms): 22 s on one H200.", "DD-RSH-CAM relaxation, with a search for lower states, in our DFT code (54 atoms): 28 s on one H100.", "HSE06 single point of a reference in our DFT code, 2 runs (2 to 12 atoms): 16 to 18 s each on 8 vCPUs (AMD EPYC).", "r²SCAN single point, with a search for lower states, in our DFT code, 2 runs (54 atoms): 57 s each on 8 vCPUs (AMD EPYC).", "r²SCAN single point of a reference in our DFT code, 2 runs (2 to 12 atoms): 4 to 5 s each on 8 vCPUs (AMD EPYC)."]}